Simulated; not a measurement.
{"formula": "Fe1.5Rh0.5MnAl", "space_group": "I4mm", "property": "random alloy", "of": {"alloy": "(Fe1-xRhx)2MnAl", "x": 0.25}, "method": {"name": "r²SCAN on a special quasirandom cell of 64 atoms, at 0 K and without the entropy of mixing", "program": "The DFT code, and icet 4.0 for the arrangement", "known_error": "We have no test on such alloys, and in our tests on eight alloys of two metals, the mixing energy missed the measured or fitted one by 17 meV per atom on average, and by 48 in Cu–Au."}, "notes": ["In our tests on small cells of metals, the k-points left errors of up to 4 meV per atom in the mixing energy. That couldn't be checked here, and the error may be larger.", "In our tests on metals, r²SCAN made strong magnets' moments 14% too large on average, and gave moments to many that have no magnetic order, which can also shift a mixing energy.", "The distances are means over each shared site's 12 nearest atoms.", "r²SCAN puts the magnetic metals Cr, Fe and Co too low in energy beside many of their compounds, so one that has been made can seem unstable, most of all where that element is among its competing phases. In our tests, the formation energies of CoSb, Co₂P, Zr₂Co, HfCo₂, FeGe, FeSi and Cr₃Si lay about 0.1 to 0.2 eV per atom above measured ones, but those of Pt's alloys with Cr or Fe (CrPt₃, FePt, FePt₃ and Fe₃Pt) lay about as far below."], "values": {"mixing_energy_meV_per_atom": 45.6, "interaction_parameter_eV_per_shared_site": 0.487, "formation_energy_eV_per_atom": -0.242, "net_spin_moment_μB_per_atom": 0.0, "mean_sizes_of_spin_moments_in_atomic_spheres_μB": {"Fe": 2.61, "Rh": 0.07, "Mn": 3.47}, "density_g_per_cm3": 6.9, "volume_Å3_per_atom": 13.06, "volume_above_vegards_law_percent": 0.4, "mean_nearest_neighbour_distances_Å": {"Fe–Fe": 2.74, "Fe–Rh": 2.92, "Fe–Mn": 2.59, "Fe–Al": 2.6, "Rh–Rh": 2.96, "Rh–Mn": 2.6, "Rh–Al": 2.56}}, "structure": {"cell": {"a": 3.99, "c": 6.567}, "sites": [[{"Fe": 0.75, "Rh": 0.25}, "4b", 0, 0.5, 0], ["Mn", "2a", 0, 0, 0.2482], ["Al", "2a", 0, 0, 0.7521]], "relaxed_in": "r²SCAN", "starting_structure": "one between the relaxed Fe2MnAl and Rh2MnAl, both begun in the structure of Fe2MnAl, which is a calculated one from the Materials Project"}, "ground_state": {"method": "r²SCAN", "program": "dft", "energy_above_hull_meV_per_atom": 149}, "notes_on_the_results": {"notes": ["Rh2MnAl relaxes far from this structure, into space group Fm-3m, and the mixing energy and Vegard's law are taken from that form.", "Among measured and predicted phases the hull is of Fe5Al (C2/m), RhAl (Pm-3m), Mn3Al (I4/mmm) and Mn, and lies 103 meV per atom below those end members.", "The cell's spins were started in the antiferromagnetic order that was found for Fe2MnAl. No other start was tried, so a lower state may exist, and a real alloy's spins may be disordered. The mixing energy is taken from each end member's own lowest state, which for Rh2MnAl is antiferromagnetic.", "The structure is the supercell's average, in Fe2MnAl's symmetry, and the atoms lie up to 0.36 Å from its sites. A learned potential took the relaxation's first steps, and DFT finished it.", "The formation energy is relative to ferromagnetic bcc Fe, fcc Rh, antiferromagnetic δ-Mn (lower in r²SCAN than its usual form) and fcc Al."]}, "run_times": {"this_property": ["r²SCAN single point, 24 runs: from 4 s (4 atoms, 1,024 k-points, light settings) to 20 s (8 atoms, 512 k-points, spin-polarised, light settings) on 4 vCPUs, summing to 3.2 min.", "r²SCAN relaxation, 8 runs (spin-polarised): from 9 s (4 atoms, 9×9×9 k-mesh, 6 steps) to 51 s (4 atoms, 16×16×16 k-mesh, 5 steps) on 4 vCPUs, summing to 3.7 min.", "r²SCAN single point, 3 runs (8 atoms, 512 k-points, spin-polarised, light settings): 19 to 65 s each on 4 vCPUs, summing to 1.8 min.", "r²SCAN single point with band energies (8 atoms, 968 k-points, bands at 205 k-points, spin-polarised): 50 s on 4 vCPUs (AMD EPYC).", "The learned potential PET-OMat, first guess at the structure, which DFT may not use (8 atoms): 7 s on 4 vCPUs (Intel Xeon).", "r²SCAN single point, 15 runs (spin-polarised): from 12 s (8 atoms, 392 k-points, light settings) to 26 s (16 atoms, 200 k-points, light settings) on 4 vCPUs (AMD EPYC), summing to 4.2 min.", "r²SCAN single point, 10 runs (spin-polarised): from 12 s (16 atoms, 256 k-points, light settings) to 8.3 min (64 atoms, 5×5×5 k-mesh) on 16 vCPUs (AMD EPYC), summing to 10 min.", "r²SCAN relaxation, 3 runs (spin-polarised): from 17 s (8 atoms, 392 k-points, 6 steps) to 8.8 min (64 atoms, 48 k-points, 7 steps) on 16 vCPUs (AMD EPYC), summing to 9.5 min.", "r²SCAN relaxation, 2 runs (8 atoms, spin-polarised): 13 s (150 k-points, 2 steps) and 27 s (128 k-points, 9 steps) on 4 vCPUs (AMD EPYC).", "r²SCAN single point with band energies (8 atoms, 768 k-points, bands at 554 k-points, spin-polarised): 35 s on 16 vCPUs (AMD EPYC).", "The learned potential PET-OMat, relaxations of the shaken end members, with the choice of their supercell (64 atoms): 16 s on 4 vCPUs (Intel Xeon).", "icet and the learned potential PET-OMat, search for a special quasirandom structure, and its relaxation to start DFT from (64 atoms): 57 s on 4 vCPUs (Intel Xeon).", "r²SCAN relaxation, unconverged (64 atoms, 48 k-points, spin-polarised, 6 steps): 7.8 min on 16 vCPUs (AMD EPYC).", "Together these used 8.6 vCPU-hours.", "Its runs, timed or not, include those on its pure end members."]}}